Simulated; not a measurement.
{"material": "amorphous La₀.₅Si₀.₅O₁.₅N₀.₁₇ on monolayer MoTe₂", "family": "amorphous insulators on monolayer channels", "design": {"channel": "MoTe2", "host": "Si", "guest": "La", "share": 0.5, "nitrogen": 0.1}, "what": "one cell of amorphous La₀.₅Si₀.₅O₁.₅N₀.₁₇", "formula": "La19N7O56Si19", "method": "Quenched from the melt with the learned potential PET-MAD, which also gave the vibrations, and relaxed with its cell in r²SCAN (our DFT code). The gap with vibrations is from one snapshot, so its difference from the gap at rest is noisy. A gap is at Γ. It passes over one filled level for every 20 anions, and up to as many empty ones that are spread over fewer than ten atoms. The optical permittivity is from r²SCAN in VASP.", "check_against_measurements": {"summary": "This method failed its check, against 20 barriers for holes by photoemission on MoS₂ and WS₂ of one or more layers. A change of insulator was 1.31 eV off (root mean square), where 0.5 was allowed and predicting no change gives 1.28. The values were 1.0 eV off, and the worst, one each of TiO₂ and ZnO, 2.5 eV. Three changes of channel on silica were 0.95 eV off, against 0.57. Six conduction edges by internal photoemission were from 0.4 eV too low to 1.4 eV too high. These figures are from before hydrogen was tethered to the anions in the melt. The channel's gap, which the barrier for electrons subtracts, is unchecked, as are the density, the permittivity and the bonds.", "properties": {}}, "caveats": ["By our own rule, a cell is partly crystallised if its cations' strongest Bragg peak is over half a perfect crystal's. Glassy ones have 0.15 to 0.4 of it, and some lie between.", "The hybrid's gaps of these glasses can miss those of real films by about 2 eV either way. Silica's is 9.9 eV against a measured 8.9 (Afanas'ev and Stesmans, 2000)."], "quench_ps": 14.7, "partly_crystallised": false, "density_g_cm3": 4.616, "optical_permittivity_zz": 3.392, "gap_ev": {"r2scan": 3.975, "hse06": 4.993, "dielectric_dependent_pbe0": 6.118, "dielectric_dependent_pbe0_with_vibrations": 6.251}, "cations": {"La": {"anions_around": 7.158, "median_bond_angstrom": 2.518}, "Si": {"anions_around": 4.0, "median_bond_angstrom": 1.642}}, "largest_force_left_ev_angstrom": 0.054, "structure_from_learned_potential": {"lattice_angstrom": [[11.412, 0.0, 0.0], [0.0, 11.412, 0.0], [0.0, 0.0, 11.412]], "sites_fractional": [["O", 0.6683, 0.332, 0.0063], ["La", 0.6634, 0.4685, 0.8468], ["La", 0.2204, 0.0947, 0.6016], ["La", 0.45, 0.7089, 0.9909], ["O", 0.5131, 0.2075, 0.4446], ["O", 0.9398, 0.2594, 0.9693], ["O", 0.3989, 0.0128, 0.489], ["La", 0.8857, 0.1, 0.4114], ["La", 0.7614, 0.7967, 0.7128], ["Si", 0.4583, 0.2861, 0.7145], ["O", 0.3427, 0.8394, 0.8689], ["O", 0.367, 0.4828, 0.4308], ["La", 0.2501, 0.4709, 0.8093], ["Si", 0.3615, 0.2336, 0.9619], ["O", 0.4409, 0.5851, 0.8226], ["O", 0.8355, 0.3623, 0.7857], ["O", 0.6258, 0.833, 0.4769], ["O", 0.9121, 0.0176, 0.0164], ["Si", 0.3447, 0.9469, 0.3728], ["N", 0.7562, 0.6454, 0.5242], ["Si", 0.829, 0.9151, 0.9517], ["La", 0.4963, 0.9806, 0.8214], ["O", 0.5154, 0.6443, 0.1779], ["O", 0.4387, 0.8848, 0.2857], ["N", 0.4214, 0.1514, 0.6695], ["Si", 0.9251, 0.3786, 0.8967], ["O", 0.3292, 0.1004, 0.9312], ["Si", 0.6347, 0.5509, 0.5225], ["O", 0.8958, 0.4633, 0.5207], ["La", 0.3593, 0.677, 0.3351], ["N", 0.7325, 0.7134, 0.2745], ["O", 0.3679, 0.6908, 0.6183], ["Si", 0.6844, 0.7212, 0.4142], ["O", 0.8295, 0.3155, 0.3506], ["O", 0.495, 0.9064, 0.0314], ["O", 0.1624, 0.7049, 0.8062], ["O", 0.91, 0.8381, 0.8636], ["La", 0.0832, 0.1216, 0.8906], ["O", 0.868, 0.4757, 0.9851], ["O", 0.2853, 0.7512, 0.11], ["N", 0.6144, 0.0386, 0.6001], ["Si", 0.8003, 0.3611, 0.4786], ["Si", 0.6862, 0.9626, 0.4975], ["O", 0.0834, 0.3668, 0.1625], ["O", 0.7607, 0.6371, 0.8291], ["O", 0.1131, 0.0779, 0.1117], ["La", 0.481, 0.3483, 0.3165], ["O", 0.1448, 0.9181, 0.9307], ["O", 0.8194, 0.9403, 0.5451], ["La", 0.6315, 0.9355, 0.1819], ["O", 0.5696, 0.5708, 0.6453], ["N", 0.236, 0.5305, 0.0451], ["Si", 0.5995, 0.2096, 0.0269], ["O", 0.5495, 0.7768, 0.7535], ["O", 0.669, 0.4165, 0.4952], ["O", 0.261, 0.8416, 0.4224], ["O", 0.9675, 0.9359, 0.2384], ["O", 0.7321, 0.9636, 0.8563], ["O", 0.9828, 0.6707, 0.4388], ["La", 0.9655, 0.6452, 0.8876], ["O", 0.3019, 0.3555, 0.214], ["O", 0.5965, 0.3152, 0.7208], ["O", 0.2748, 0.0448, 0.2963], ["O", 0.2403, 0.3011, 0.9998], ["O", 0.5894, 0.1412, 0.9043], ["La", 0.8332, 0.3329, 0.1458], ["Si", 0.4954, 0.1095, 0.546], ["Si", 0.1822, 0.648, 0.1184], ["Si", 0.9794, 0.0412, 0.143], ["O", 0.6609, 0.4672, 0.2251], ["La", 0.1555, 0.2209, 0.2974], ["Si", 0.2896, 0.4182, 0.5348], ["O", 0.6597, 0.143, 0.1359], ["La", 0.1621, 0.7076, 0.5878], ["O", 0.93, 0.1547, 0.2136], ["La", 0.2888, 0.9576, 0.0883], ["O", 0.4604, 0.24, 0.0665], ["O", 0.7731, 0.8448, 0.0603], ["La", 0.7577, 0.1592, 0.7461], ["O", 0.6961, 0.0175, 0.3666], ["O", 0.0429, 0.4348, 0.8379], ["La", 0.0254, 0.3211, 0.6398], ["N", 0.573, 0.6138, 0.4011], ["O", 0.3859, 0.3899, 0.645], ["O", 0.9506, 0.6541, 0.6611], ["O", 0.8241, 0.2497, 0.5611], ["O", 0.054, 0.6944, 0.0726], ["O", 0.2522, 0.2917, 0.4771], ["Si", 0.2113, 0.3992, 0.1093], ["O", 0.4078, 0.3135, 0.8513], ["O", 0.1643, 0.6389, 0.2603], ["O", 0.9561, 0.14, 0.7388], ["Si", 0.473, 0.6652, 0.7057], ["Si", 0.2056, 0.8423, 0.8276], ["La", 0.953, 0.7365, 0.2456], ["N", 0.1824, 0.493, 0.6054], ["O", 0.063, 0.1587, 0.4764], ["Si", 0.9023, 0.6085, 0.5361], ["O", 0.1906, 0.9074, 0.7005], ["O", 0.1788, 0.2358, 0.7386], ["Si", 0.6284, 0.6007, 0.2526]]}, "structure_after_r2scan": {"lattice_angstrom": [[11.633, -0.177, -0.2], [-0.177, 11.454, 0.017], [-0.2, 0.017, 11.255]], "sites_fractional": [["O", 0.6763, 0.3268, 0.0099], ["La", 0.6705, 0.4677, 0.8494], ["La", 0.2215, 0.1024, 0.598], ["La", 0.4189, 0.7016, 0.9906], ["O", 0.5134, 0.2032, 0.4457], ["O", 0.9378, 0.2592, 0.9685], ["O", 0.3935, 0.0102, 0.496], ["La", 0.88, 0.1026, 0.4081], ["La", 0.7524, 0.7959, 0.7175], ["Si", 0.4631, 0.2853, 0.7182], ["O", 0.335, 0.8479, 0.8642], ["O", 0.3785, 0.4779, 0.4323], ["La", 0.2517, 0.4528, 0.8063], ["Si", 0.3702, 0.2349, 0.9663], ["O", 0.4281, 0.5851, 0.8156], ["O", 0.8322, 0.3625, 0.7824], ["O", 0.6312, 0.8298, 0.4967], ["O", 0.9145, 0.021, 0.0166], ["Si", 0.34, 0.9454, 0.3753], ["N", 0.757, 0.643, 0.5292], ["Si", 0.8314, 0.9128, 0.9582], ["La", 0.4945, 0.977, 0.8229], ["O", 0.5119, 0.6515, 0.1753], ["O", 0.4353, 0.889, 0.2916], ["N", 0.4217, 0.1511, 0.6727], ["Si", 0.926, 0.3776, 0.8932], ["O", 0.3308, 0.1033, 0.9347], ["Si", 0.6341, 0.5493, 0.5255], ["O", 0.8892, 0.4612, 0.5037], ["La", 0.3659, 0.6769, 0.3484], ["N", 0.7212, 0.7297, 0.2801], ["O", 0.3748, 0.6892, 0.5994], ["Si", 0.683, 0.7242, 0.4224], ["O", 0.7994, 0.3054, 0.3441], ["O", 0.4876, 0.9002, 0.0334], ["O", 0.1588, 0.7133, 0.7985], ["O", 0.9052, 0.8327, 0.872], ["La", 0.0849, 0.1307, 0.8919], ["O", 0.8754, 0.4757, 0.9813], ["O", 0.2678, 0.7573, 0.1111], ["N", 0.6088, 0.0389, 0.6076], ["Si", 0.7888, 0.3575, 0.4738], ["Si", 0.6829, 0.9662, 0.5087], ["O", 0.0975, 0.3654, 0.1566], ["O", 0.7746, 0.6296, 0.8161], ["O", 0.1142, 0.0796, 0.1135], ["La", 0.4892, 0.3481, 0.3181], ["O", 0.1415, 0.9259, 0.9208], ["O", 0.8142, 0.9561, 0.5638], ["La", 0.6242, 0.928, 0.183], ["O", 0.5696, 0.5706, 0.6474], ["N", 0.2399, 0.5358, 0.0426], ["Si", 0.6056, 0.2041, 0.0304], ["O", 0.5462, 0.7728, 0.7568], ["O", 0.6643, 0.4153, 0.4981], ["O", 0.2569, 0.8381, 0.4208], ["O", 0.9636, 0.9482, 0.2455], ["O", 0.7317, 0.9587, 0.864], ["O", 0.9662, 0.6737, 0.4221], ["La", 0.9751, 0.6441, 0.8784], ["O", 0.3135, 0.3573, 0.2121], ["O", 0.5994, 0.3151, 0.7235], ["O", 0.2723, 0.0438, 0.2977], ["O", 0.2531, 0.3052, 0.9972], ["O", 0.5906, 0.1379, 0.9052], ["La", 0.8397, 0.3355, 0.1437], ["Si", 0.4924, 0.108, 0.5502], ["Si", 0.1797, 0.6411, 0.1282], ["Si", 0.9817, 0.0494, 0.1454], ["O", 0.6661, 0.4831, 0.2199], ["La", 0.1607, 0.2226, 0.2952], ["Si", 0.2979, 0.4142, 0.5321], ["O", 0.6662, 0.1331, 0.1372], ["La", 0.1632, 0.7015, 0.5794], ["O", 0.9406, 0.1652, 0.2142], ["La", 0.287, 0.9593, 0.0878], ["O", 0.4716, 0.238, 0.0721], ["O", 0.7846, 0.8435, 0.0729], ["La", 0.7586, 0.1574, 0.7476], ["O", 0.692, 0.0118, 0.3731], ["O", 0.0431, 0.4301, 0.8344], ["La", 0.0207, 0.3233, 0.6327], ["N", 0.5745, 0.6137, 0.4021], ["O", 0.3905, 0.3869, 0.6477], ["O", 0.9663, 0.6387, 0.6499], ["O", 0.8196, 0.2493, 0.5591], ["O", 0.048, 0.6764, 0.0859], ["O", 0.2629, 0.2861, 0.4738], ["Si", 0.2227, 0.4025, 0.1074], ["O", 0.4178, 0.3141, 0.8558], ["O", 0.1877, 0.6172, 0.2699], ["O", 0.9559, 0.1504, 0.7401], ["Si", 0.4707, 0.6617, 0.7], ["Si", 0.2007, 0.8517, 0.8182], ["La", 0.9276, 0.751, 0.2296], ["N", 0.1907, 0.4864, 0.5974], ["O", 0.0572, 0.1713, 0.475], ["Si", 0.8993, 0.6062, 0.5262], ["O", 0.1866, 0.9123, 0.6873], ["O", 0.1805, 0.243, 0.7373], ["Si", 0.6244, 0.6099, 0.2517]]}, "run_times": ["r²SCAN and HSE06 on the channel in our DFT code, 2 runs (3 to 12 atoms): 17 to 235 s each on 16 vCPUs (AMD EPYC, Intel Xeon).", "melt, quench and vibrations of the glass with PET-MAD, 6 runs (101 atoms): 1,865 to 2,825 s each on 4 vCPUs (AMD EPYC).", "r²SCAN relaxation of the glass in our DFT code, 6 runs (101 atoms): 283 to 578 s each on 16 vCPUs (AMD EPYC, Intel Xeon).", "levels of the glass in our DFT code, once with HSE06 and twice with dielectric-dependent PBE0, 6 runs (101 atoms): 199 to 437 s each on 16 vCPUs (AMD EPYC, Intel Xeon).", "melt and quench of the film with PET-MAD, 16 runs (156 atoms): 2,426 to 2,718 s each on 4 vCPUs (AMD EPYC).", "relaxation of the sheet on the film with PET-MAD and D3, 16 runs (192 atoms): 566 to 838 s each on 4 vCPUs (AMD EPYC).", "r²SCAN+rVV10 relaxation of the stack in our DFT code, 16 runs (192 atoms): 123 to 572 s each on 16 vCPUs (AMD EPYC, Intel Xeon)."]}